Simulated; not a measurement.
{"material": "amorphous La₀.₆Al₀.₄O₁.₅ on monolayer MoS₂", "family": "amorphous insulators on monolayer channels", "design": {"channel": "MoS2", "host": "La", "guest": "Al", "share": 0.4, "nitrogen": 0}, "what": "one periodic stack of amorphous La₀.₆Al₀.₄O₁.₅ and monolayer MoS₂, with two interfaces", "formula": "Al18La26Mo12H8O70S24", "method": "A stack is periodic, with one perfect trigonal prismatic sheet of 12 formula units between the two faces of a film of the insulator. The film was melted and quenched alone by the learned potential PET-MAD, with every mass set to 25 u, and four hydrogens on each face, which extra anions balance (two H₂O in an oxide). Restraints kept it within 21 Å, the anions apart, and each hydrogen on an anion near its face. That potential, with D3's dispersion, laid the sheet on the film and set the stack's height. Then r²SCAN+rVV10 relaxed its atoms for up to about eight steps at Γ, and r²SCAN at one other k-point lined up the sheet and the film's middle by the potentials at their atoms. The insulator's edges are medians over 6 cells of the glass alone, which PET-MAD quenched and r²SCAN relaxed. They are from PBE0 with 1/ε∞ of exact exchange, in one snapshot of PET-MAD's zero-point and 300 K vibrations. The sheet is cut from the 2H crystal, as r²SCAN+rVV10 relaxes that. Its edges are the free sheet's in HSE06, each moved as spin–orbit coupling moves r²SCAN's. The code is our DFT code, but for the crystal, the spin–orbit shifts and the glass's ε∞, which are VASP's.", "check_against_measurements": {"summary": "This method failed its check, against 20 barriers for holes by photoemission on MoS₂ and WS₂ of one or more layers. A change of insulator was 1.31 eV off (root mean square), where 0.5 was allowed and predicting no change gives 1.28. The values were 1.0 eV off, and the worst, one each of TiO₂ and ZnO, 2.5 eV. Three changes of channel on silica were 0.95 eV off, against 0.57. Six conduction edges by internal photoemission were from 0.4 eV too low to 1.4 eV too high. These figures are from before hydrogen was tethered to the anions in the melt. The channel's gap, which the barrier for electrons subtracts, is unchecked, as are the density, the permittivity and the bonds.", "properties": {}}, "caveats": ["The barriers rest on the dipoles of the film's faces, which the potential and the assumed amount of hydrogen set, and the standard errors leave that out. The potential feels no long-range field, and nothing keeps a film unpolarised. So a stack's barriers are for the film's middle, between faces whose own can differ by 2 eV. An insulator that is grown on a sheet may meet it quite differently, and its screening of the sheet's gap isn't included.", "A stack has a gap if r²SCAN gives it over 0.3 eV at its one k-point. The others are averaged in, and the mean is unsound if they are the majority.", "By our own rule, a cell is partly crystallised if its cations' strongest Bragg peak is over half a perfect crystal's. Glassy ones have 0.15 to 0.4 of it, and some lie between.", "The hybrid's gaps of these glasses can miss those of real films by about 2 eV either way. Silica's is 9.9 eV against a measured 8.9 (Afanas'ev and Stesmans, 2000).", "The quick quench leaves defects in some films, such as molecules of water, or silicon with under four anions."], "this_stack": {"electron_barrier_ev": 3.844, "hole_barrier_ev": 0.035, "r2scan_gap_at_one_k_point_ev": 1.017}, "mean_of_all_stacks": {"electron_barrier_ev": 3.421, "hole_barrier_ev": 0.458, "percent_with_a_gap": 100.0}, "partly_crystallised": false, "strongest_bragg_peak_of_the_cations": 0.196, "closest_pair_across_without_hydrogen": {"atoms": "S–O", "angstrom": 2.75}, "hydrogens_on_no_anion": 0, "oxygens_with_two_or_more_hydrogens": 0, "quench_ps": 15.0, "structure_from_learned_potential": {"lattice_angstrom": [[11.0, 0.0, 0.0], [-5.5, 9.526, 0.0], [0.0, 0.0, 24.955]], "sites_fractional": [["Mo", 0.136, 0.6414, 0.054], ["S", 0.8039, 0.3104, 0.9932], ["S", 0.8041, 0.3085, 0.1172], ["Mo", 0.3075, 0.9773, 0.0543], ["S", 0.9667, 0.6426, 0.9937], ["S", 0.9716, 0.6422, 0.1182], ["Mo", 0.1387, 0.1451, 0.0548], ["S", 0.8, 0.8065, 0.9951], ["S", 0.8027, 0.8091, 0.1188], ["Mo", 0.3043, 0.4773, 0.0538], ["S", 0.9705, 0.142, 0.9929], ["S", 0.9723, 0.1451, 0.1176], ["Mo", 0.4737, 0.8107, 0.0537], ["S", 0.1362, 0.4754, 0.9912], ["S", 0.1364, 0.4755, 0.1163], ["Mo", 0.4721, 0.3098, 0.055], ["S", 0.1384, 0.9759, 0.9943], ["S", 0.1394, 0.9767, 0.1162], ["Mo", 0.6361, 0.6409, 0.0561], ["S", 0.3058, 0.3103, 0.992], ["S", 0.3055, 0.3125, 0.1169], ["Mo", 0.8036, 0.9759, 0.0559], ["S", 0.4733, 0.6436, 0.9917], ["S", 0.4702, 0.6441, 0.1163], ["Mo", 0.6377, 0.1427, 0.0547], ["S", 0.3052, 0.8098, 0.9919], ["S", 0.3056, 0.8079, 0.1147], ["Mo", 0.803, 0.4753, 0.0558], ["S", 0.4723, 0.1442, 0.9919], ["S", 0.472, 0.1432, 0.1171], ["Mo", 0.9684, 0.8078, 0.0563], ["S", 0.6379, 0.4766, 0.993], ["S", 0.6368, 0.4746, 0.1181], ["Mo", 0.9705, 0.3095, 0.0545], ["S", 0.6409, 0.9777, 0.9924], ["S", 0.6365, 0.9766, 0.1173], ["O", 0.1089, 0.1289, 0.5207], ["Al", 0.8678, 0.7251, 0.6066], ["O", 0.7339, 0.3088, 0.4488], ["O", 0.7254, 0.9923, 0.5431], ["La", 0.0897, 0.3027, 0.453], ["O", 0.2782, 0.9579, 0.5535], ["La", 0.0443, 0.0833, 0.8321], ["La", 0.1017, 0.526, 0.8144], ["O", 0.331, 0.7115, 0.3149], ["O", 0.8648, 0.7115, 0.7432], ["La", 0.1646, 0.3126, 0.2469], ["O", 0.5603, 0.2638, 0.8192], ["Al", 0.7519, 0.1524, 0.6951], ["O", 0.8453, 0.4867, 0.8039], ["O", 0.9344, 0.4885, 0.3496], ["O", 0.8801, 0.9647, 0.3122], ["Al", 0.028, 0.5964, 0.4055], ["La", 0.5686, 0.775, 0.837], ["La", 0.3924, 0.7681, 0.7147], ["La", 0.8033, 0.8969, 0.7165], ["O", 0.0978, 0.6926, 0.8777], ["O", 0.3557, 0.4507, 0.2975], ["La", 0.5437, 0.5416, 0.6845], ["O", 0.4029, 0.3429, 0.7429], ["La", 0.6866, 0.4192, 0.3757], ["O", 0.6681, 0.8179, 0.4432], ["O", 0.9451, 0.0579, 0.4316], ["Al", 0.4348, 0.6407, 0.2905], ["La", 0.1217, 0.6373, 0.2784], ["O", 0.2935, 0.8897, 0.2307], ["La", 0.2599, 0.5422, 0.5849], ["O", 0.1608, 0.3406, 0.8053], ["O", 0.7879, 0.6873, 0.3551], ["Al", 0.6853, 0.3748, 0.6252], ["O", 0.8354, 0.2687, 0.8622], ["O", 0.4765, 0.7468, 0.6018], ["O", 0.4594, 0.2858, 0.4873], ["O", 0.4644, 0.3074, 0.3611], ["O", 0.1259, 0.6536, 0.575], ["O", 0.9419, 0.6429, 0.4522], ["Al", 0.2017, 0.9635, 0.2644], ["O", 0.9125, 0.1677, 0.6773], ["O", 0.6151, 0.5534, 0.4415], ["O", 0.035, 0.8154, 0.2765], ["Al", 0.9259, 0.8354, 0.3246], ["O", 0.8563, 0.7791, 0.5408], ["Al", 0.8839, 0.3148, 0.3236], ["O", 0.8229, 0.5488, 0.6055], ["O", 0.713, 0.4409, 0.6994], ["Al", 0.6597, 0.6942, 0.3958], ["O", 0.6083, 0.5945, 0.8563], ["La", 0.1636, 0.2967, 0.7116], ["O", 0.7353, 0.7418, 0.6394], ["La", 0.9169, 0.4993, 0.5247], ["O", 0.3208, 0.4124, 0.4194], ["La", 0.0114, 0.9052, 0.4724], ["Al", 0.9789, 0.0905, 0.3606], ["O", 0.6276, 0.97, 0.6893], ["O", 0.6737, 0.2108, 0.6479], ["O", 0.2991, 0.5743, 0.2278], ["O", 0.3863, 0.7942, 0.4956], ["O", 0.3516, 0.9762, 0.761], ["La", 0.6272, 0.7413, 0.5345], ["O", 0.0648, 0.0555, 0.7345], ["O", 0.1143, 0.5212, 0.439], ["O", 0.5308, 0.9635, 0.8682], ["La", 0.4207, 0.3687, 0.8362], ["O", 0.2081, 0.1086, 0.2314], ["La", 0.3076, 0.958, 0.8522], ["O", 0.311, 0.5358, 0.6791], ["Al", 0.8665, 0.5514, 0.7359], ["O", 0.5201, 0.9449, 0.3867], ["O", 0.5696, 0.7178, 0.7433], ["O", 0.2684, 0.1472, 0.8642], ["O", 0.0867, 0.887, 0.8145], ["O", 0.5019, 0.3305, 0.6331], ["O", 0.7343, 0.2159, 0.7563], ["O", 0.9339, 0.9104, 0.9001], ["O", 0.0418, 0.8384, 0.6281], ["O", 0.052, 0.6094, 0.7329], ["O", 0.0094, 0.3778, 0.2708], ["O", 0.5696, 0.8016, 0.2586], ["Al", 0.2085, 0.9197, 0.3776], ["O", 0.7016, 0.2291, 0.3145], ["La", 0.8623, 0.709, 0.8429], ["La", 0.9551, 0.1435, 0.5824], ["O", 0.3083, 0.8763, 0.6524], ["La", 0.5204, 0.9936, 0.3021], ["O", 0.3088, 0.0032, 0.3211], ["O", 0.3306, 0.6978, 0.8054], ["O", 0.1525, 0.2189, 0.3399], ["O", 0.1578, 0.741, 0.3711], ["O", 0.8041, 0.9006, 0.8086], ["O", 0.1879, 0.2853, 0.6166], ["La", 0.7077, 0.0501, 0.4421], ["O", 0.2511, 0.9531, 0.4448], ["La", 0.1206, 0.8711, 0.724], ["Al", 0.3528, 0.934, 0.4933], ["Al", 0.182, 0.8214, 0.6006], ["O", 0.9136, 0.2142, 0.3708], ["O", 0.4037, 0.4871, 0.5266], ["La", 0.3641, 0.7006, 0.4101], ["La", 0.5055, 0.2007, 0.7258], ["O", 0.0159, 0.3459, 0.5375], ["O", 0.6832, 0.3216, 0.5558], ["Al", 0.5987, 0.2528, 0.4959], ["Al", 0.4515, 0.4334, 0.4664], ["Al", 0.7364, 0.3034, 0.8149], ["O", 0.5277, 0.0718, 0.5001], ["La", 0.5367, 0.9798, 0.5948], ["O", 0.0541, 0.9309, 0.3753], ["O", 0.521, 0.6643, 0.3549], ["Al", 0.3318, 0.3443, 0.3546], ["La", 0.3214, 0.2157, 0.5676], ["H", 0.3403, 0.6147, 0.1936], ["H", 0.299, 0.88, 0.1924], ["H", 0.6666, 0.8324, 0.2673], ["H", 0.2096, 0.096, 0.193], ["H", 0.8294, 0.2831, 0.8999], ["H", 0.6144, 0.0492, 0.8783], ["H", 0.0969, 0.6665, 0.9146], ["H", 0.0024, 0.9204, 0.9264]]}, "structure_after_r2scan": {"lattice_angstrom": [[11.0, 0.0, 0.0], [-5.5, 9.526, 0.0], [0.0, 0.0, 24.955]], "sites_fractional": [["Mo", 0.1383, 0.5917, 0.0561], ["S", 0.8053, 0.2591, 0.9944], ["S", 0.8043, 0.2566, 0.1193], ["Mo", 0.3072, 0.9263, 0.0556], ["S", 0.9691, 0.5896, 0.9946], ["S", 0.9726, 0.5924, 0.1195], ["Mo", 0.1392, 0.0936, 0.0555], ["S", 0.8042, 0.7569, 0.9936], ["S", 0.8052, 0.7584, 0.1191], ["Mo", 0.3059, 0.4266, 0.0555], ["S", 0.972, 0.0932, 0.9933], ["S", 0.9723, 0.0921, 0.1188], ["Mo", 0.4743, 0.759, 0.0553], ["S", 0.1378, 0.4254, 0.993], ["S", 0.1385, 0.4247, 0.1185], ["Mo", 0.4722, 0.259, 0.0561], ["S", 0.14, 0.9255, 0.994], ["S", 0.1387, 0.9257, 0.1175], ["Mo", 0.6389, 0.5915, 0.0564], ["S", 0.3064, 0.2602, 0.993], ["S", 0.306, 0.2612, 0.1181], ["Mo", 0.8061, 0.9249, 0.056], ["S", 0.4736, 0.592, 0.9927], ["S", 0.4728, 0.5925, 0.1184], ["Mo", 0.6385, 0.0909, 0.0557], ["S", 0.3062, 0.7584, 0.993], ["S", 0.3075, 0.7587, 0.1171], ["Mo", 0.8045, 0.4244, 0.0573], ["S", 0.4727, 0.0931, 0.9929], ["S", 0.4731, 0.0925, 0.1185], ["Mo", 0.971, 0.758, 0.0562], ["S", 0.6394, 0.4251, 0.9936], ["S", 0.6376, 0.4247, 0.1194], ["Mo", 0.972, 0.2586, 0.0564], ["S", 0.6411, 0.9255, 0.9927], ["S", 0.6392, 0.9248, 0.1185], ["O", 0.1141, 0.1506, 0.5186], ["Al", 0.8687, 0.7448, 0.6063], ["O", 0.7359, 0.3265, 0.448], ["O", 0.7261, 0.013, 0.5425], ["La", 0.0908, 0.3183, 0.452], ["O", 0.2685, 0.9724, 0.55], ["La", 0.0466, 0.0965, 0.8332], ["La", 0.1068, 0.5453, 0.812], ["O", 0.3316, 0.728, 0.3139], ["O", 0.8651, 0.7268, 0.7444], ["La", 0.1602, 0.3209, 0.2513], ["O", 0.5583, 0.273, 0.8185], ["Al", 0.7564, 0.1696, 0.6947], ["O", 0.8438, 0.502, 0.8043], ["O", 0.934, 0.5012, 0.3504], ["O", 0.8834, 0.9826, 0.3096], ["Al", 0.0287, 0.6131, 0.4059], ["La", 0.5662, 0.791, 0.8352], ["La", 0.3963, 0.7862, 0.7102], ["La", 0.8033, 0.9131, 0.7167], ["O", 0.1025, 0.707, 0.8799], ["O", 0.3534, 0.4643, 0.2982], ["La", 0.5438, 0.5558, 0.6829], ["O", 0.4029, 0.3546, 0.7412], ["La", 0.6852, 0.4347, 0.375], ["O", 0.6558, 0.8295, 0.4424], ["O", 0.9401, 0.0669, 0.4317], ["Al", 0.4324, 0.654, 0.2897], ["La", 0.1181, 0.6474, 0.281], ["O", 0.2843, 0.8944, 0.2263], ["La", 0.2605, 0.5586, 0.5849], ["O", 0.1652, 0.3567, 0.8072], ["O", 0.7873, 0.7042, 0.3545], ["Al", 0.6889, 0.3925, 0.6242], ["O", 0.8246, 0.2762, 0.8636], ["O", 0.4758, 0.769, 0.6033], ["O", 0.465, 0.3081, 0.4881], ["O", 0.463, 0.3185, 0.3588], ["O", 0.129, 0.673, 0.5772], ["O", 0.9464, 0.6624, 0.453], ["Al", 0.1921, 0.9672, 0.2604], ["O", 0.9145, 0.1799, 0.6767], ["O", 0.6169, 0.5697, 0.4396], ["O", 0.0266, 0.8201, 0.274], ["Al", 0.9239, 0.8494, 0.3228], ["O", 0.8611, 0.8067, 0.5418], ["Al", 0.8819, 0.3268, 0.3249], ["O", 0.8207, 0.5679, 0.6036], ["O", 0.7161, 0.4584, 0.6982], ["Al", 0.6585, 0.7108, 0.3949], ["O", 0.6031, 0.6102, 0.8597], ["La", 0.1647, 0.3102, 0.7109], ["O", 0.7372, 0.7612, 0.6401], ["La", 0.9222, 0.5174, 0.525], ["O", 0.3244, 0.4302, 0.4198], ["La", 0.0166, 0.9229, 0.4722], ["Al", 0.9791, 0.1006, 0.3613], ["O", 0.6286, 0.9887, 0.6904], ["O", 0.6796, 0.2297, 0.648], ["O", 0.2948, 0.5832, 0.2268], ["O", 0.3873, 0.8146, 0.495], ["O", 0.3533, 0.9916, 0.7604], ["La", 0.628, 0.7628, 0.5353], ["O", 0.0633, 0.0698, 0.7375], ["O", 0.1174, 0.5393, 0.4384], ["O", 0.5339, 0.9747, 0.8787], ["La", 0.4208, 0.3816, 0.8338], ["O", 0.1763, 0.1005, 0.2268], ["La", 0.3152, 0.9741, 0.8497], ["O", 0.3122, 0.5509, 0.6793], ["Al", 0.8666, 0.5669, 0.7359], ["O", 0.5169, 0.9633, 0.3854], ["O", 0.5712, 0.7334, 0.7433], ["O", 0.2707, 0.1615, 0.8678], ["O", 0.0892, 0.902, 0.8163], ["O", 0.5047, 0.3434, 0.6322], ["O", 0.7415, 0.2343, 0.756], ["O", 0.9517, 0.9206, 0.9075], ["O", 0.042, 0.855, 0.6293], ["O", 0.051, 0.6245, 0.7322], ["O", 0.0042, 0.3869, 0.2708], ["O", 0.5646, 0.8076, 0.2533], ["Al", 0.2078, 0.9366, 0.3747], ["O", 0.7008, 0.2426, 0.314], ["La", 0.8596, 0.7238, 0.842], ["La", 0.9575, 0.1579, 0.5812], ["O", 0.3141, 0.9098, 0.6512], ["La", 0.518, 0.0084, 0.3012], ["O", 0.3022, 0.0144, 0.3161], ["O", 0.3316, 0.7212, 0.8041], ["O", 0.1537, 0.2355, 0.3419], ["O", 0.1548, 0.7567, 0.3696], ["O", 0.8055, 0.9111, 0.8126], ["O", 0.1908, 0.2973, 0.6174], ["La", 0.7066, 0.0667, 0.4417], ["O", 0.255, 0.973, 0.4413], ["La", 0.1209, 0.8874, 0.7243], ["Al", 0.3519, 0.9527, 0.4914], ["Al", 0.1838, 0.8427, 0.6004], ["O", 0.9135, 0.2262, 0.3711], ["O", 0.4096, 0.5134, 0.5263], ["La", 0.3672, 0.7177, 0.4108], ["La", 0.5074, 0.2136, 0.7228], ["O", 0.0204, 0.3636, 0.5372], ["O", 0.6893, 0.3353, 0.5558], ["Al", 0.6028, 0.2728, 0.4958], ["Al", 0.4554, 0.4545, 0.4673], ["Al", 0.7356, 0.3181, 0.8142], ["O", 0.5254, 0.0912, 0.5], ["La", 0.5403, 0.0057, 0.5931], ["O", 0.0541, 0.95, 0.3724], ["O", 0.5224, 0.6814, 0.3526], ["Al", 0.3341, 0.3603, 0.3559], ["La", 0.3223, 0.2286, 0.567], ["H", 0.3322, 0.6488, 0.1975], ["H", 0.2905, 0.8878, 0.1882], ["H", 0.6603, 0.8403, 0.2644], ["H", 0.1083, 0.0566, 0.1983], ["H", 0.822, 0.2991, 0.9006], ["H", 0.6201, 0.0644, 0.8812], ["H", 0.1055, 0.6769, 0.9158], ["H", 0.0411, 0.9291, 0.9166]]}, "definitions": "The barrier for holes is the channel's valence edge less the insulator's, and that for electrons is the insulator's conduction edge less the channel's. By our own rule, the glass's valence edge passes over one filled level for every 20 anions, which in oxides usually puts it 0.2 to 0.7 eV under the highest, and with nitrogen can put it further. Its conduction edge passes over up to as many empty levels that are spread over fewer than ten atoms.", "run_times": ["r²SCAN and HSE06 on the channel in our DFT code, 2 runs (3 to 12 atoms): 8 to 30 s each on 16 vCPUs (AMD EPYC, Intel Xeon).", "melt, quench and vibrations of the glass with PET-MAD, 6 runs (100 atoms): 806 to 864 s each on 4 vCPUs (Intel Xeon).", "r²SCAN relaxation of the glass in our DFT code, 6 runs (100 atoms): 93 to 363 s each on 16 vCPUs (AMD EPYC, Intel Xeon).", "levels of the glass in our DFT code, once with HSE06 and twice with dielectric-dependent PBE0, 6 runs (100 atoms): 216 to 385 s each on 16 vCPUs (AMD EPYC).", "melt and quench of the film with PET-MAD, 16 runs (122 atoms): 1,519 to 2,433 s each on 4 vCPUs (AMD EPYC).", "relaxation of the sheet on the film with PET-MAD and D3, 16 runs (158 atoms): 473 to 673 s each on 4 vCPUs (AMD EPYC).", "r²SCAN+rVV10 relaxation of the stack in our DFT code, 16 runs (158 atoms): 81 to 330 s each on 16 vCPUs (AMD EPYC, Intel Xeon)."]}